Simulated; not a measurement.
{"formula": "YFeO3", "space_group": "P6_3cm", "property": "refractive index and optical absorption", "method": {"name": "r²SCAN+U by independent particles, moved to HSE06's gap, without excitons, local fields, phonons or spin–orbit coupling", "program": "dft", "known_error": "We have no test on magnets, and in our tests on 54 other crystals with direct gaps over 1.2 eV, it missed the refractive index measured below the gap by 3% on average."}, "notes": ["In a magnet one shift for all transitions is crude, and those within an ion's own shell, which colour many such crystals, are missing. Its magnetic order, with its orbitals, has less symmetry than the given structure, and so adds to any difference between polarisations. Domains, or warmth, would average that part out.", "The onsets share the error of HSE06's gap. In our tests on 44 magnetic insulators of 3d metals, HSE06 missed the measured gap, mostly an edge of absorption, by 0.7 eV on average, and was usually too wide.", "The remaining notes are on the crystal's structure and ground state.", "In our tests on oxides, the gap in r²SCAN with a U missed measured ones by 0.5 eV on average, and was about as often too wide as too narrow.", "r²SCAN+U can choose the wrong magnetic order, or give one to a crystal that really has none."], "caution": "Some of these results are doubtful; see the notes after them.", "structure": {"cell": {"a": 6.075, "c": 11.754}, "sites": [["Y", "2a", 0, 0, 0], ["Y", "4b", "1/3", "2/3", 0.0425], ["Fe", "6c", 0.3341, 0, 0.2753], ["O", "2a", 0, 0, 0.2974], ["O", "4b", "1/3", "2/3", 0.2571], ["O", "6c", 0.3065, 0, 0.1114], ["O", "6c", 0.3597, 0, 0.4381]], "relaxed_in": "r²SCAN+U (U = 2.5 eV on Fe)", "starting_structure": "a calculated one from the Materials Project"}, "values": {"refractive_index_at_long_wavelengths": 2.06, "electronic_permittivity": 4.26, "refractive_index_at_589_nm": 2.14, "refractive_index_at_589_nm_by_polarisation": {"across c": 2.13, "along c": 2.16}, "birefringence_at_long_wavelengths": 0.071, "birefringence_at_589_nm": 0.086, "abbe_number": 15, "onset_of_direct_absorption_at_1_per_μm_eV": 3.06, "onset_above_band_gap_eV": 0.01, "onset_of_direct_absorption_at_10_per_μm_eV": 3.14, "direct_absorption_at_589_nm_per_μm": 0, "efficiency_of_an_ideal_solar_cell_0.5_μm_thick_by_direct_absorption_percent": 3.8}, "measured": ["Measured on YFeO3 (Pnma): size of the birefringence 0.034 (single crystal, n_a - n_b, light along c, wavelengths 1100-1800 nm; later compensator data somewhat smaller, polarization rotation spectrum)."], "ground_state": {"method": "r²SCAN+U", "program": "dft", "energy_above_hull_meV_per_atom": 25, "magnetic_order": "antiferromagnetic", "kind_of_order_is_decided_in_this_method": false}, "notes_on_the_results": {"notes": ["Every transition is moved up by 1.05 eV, which makes the least direct gap 3.06 eV, as in HSE06. That is also its band gap.", "The transition across r²SCAN+U's least direct gap is weak: its Kane energy 2|p|²/m is 0.10 eV, as a mean over polarisations (0.15 across c and 0.00 along c). That is summed over the 2 transitions within about 0.03 eV of the lowest. The first transition at that point whose mean Kane energy is 1 eV or more lies 2.10 eV higher. But absorption is strong just above that gap, so the transition across the least direct gap doesn't describe the edge.", "Some polarisation reaches 1 per μm at 3.06 eV, and at 3.63 eV all of them do, a spread of 0.56 eV. By axis, it is first reached at 3.06 eV across c and 3.63 eV along c.", "Up to 10 eV, the mean ε₂, smoothed by 0.1 eV, has peaks of 0.99 at 3.2 eV, 3.9 at 5.0 eV, 3.1 at 6.4 eV and 4.6 at 8.1 eV.", "Sunlight (AM1.5G) offers 1.6 mA/cm² above the band gap of 3.06 eV, of which a film 500 nm thick on a mirror, with no reflection at its front, absorbs 1.5. With only the radiative loss of a perfect absorber with that gap, a film's efficiency would be 3.8%.", "The order of its spins splits polarisations that the given structure makes alike, so the spread of the onsets is unsure, and the birefringence may owe something to that order.", "The remaining notes are on the crystal's structure and ground state.", "The crystal lies 25 meV per atom above another structure of this formula, a measured one (COD 2101386) in space group Pnma.", "The magnetic order is undecided, since the lowest states are too close to rank with confidence.", "In rougher runs, whose k-points may differ, another magnetic order lies only 0.2 meV per Fe above the one that is given, and has a gap in r²SCAN+U that is about 0.4 eV narrower.", "A non-collinear magnetic order, of which none was calculated, is likely to be lower.", "In its magnetic order, a distortion shifts atoms by up to 0.03 Å, which is averaged out in the structure that is given."]}, "run_times": {"this_property": ["HSE06 single point with band energies (60 atoms, 8 k-points, bands at 6 k-points, spin-polarised): 3.8 min on 32 vCPUs (AMD EPYC).", "r²SCAN+U single point with independent-particle optics (60 atoms, 54 k-points, 556 bands, k·p interpolation between the k-points, spin-polarised): 7.9 min on 16 vCPUs (Intel Xeon).", "r²SCAN+U single point with independent-particle optics (60 atoms, 54 k-points, 1 k-point for the optics, 202 empty bands, spin-polarised): 5.2 min on 16 vCPUs (AMD EPYC).", "Together these used 5.5 vCPU-hours."]}}